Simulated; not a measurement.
{"formula": "Sr3Mg2Al7", "space_group": "R-3m", "property": "electric field gradients and quadrupole couplings", "method": {"name": "r²SCAN", "program": "dft", "known_error": "In our tests on 74 crystals, 83 quadrupole couplings of various elements lay typically 10% from the measured ones, and within 25% four times in five, though small ones can be far off."}, "notes": ["The gradients are for atoms at rest. Vzz is the tensor's principal value of largest size. A coupling is the size of eQVzz/h, for the isotope's tabulated quadrupole moment Q (Stone, IAEA, INDC(NDS)-0833, 2021). A site's number counts its element's sites in the structure's order."], "caution": "Some of these results are doubtful; see the notes after them.", "values": {"sites": {"Sr1": {"Vzz_1e21_V_per_m2": 1.0, "asymmetry": 0.0, "isotope": "87Sr", "quadrupole_coupling_size_MHz": 7.36, "highest_NQR_line_MHz": 1.23}, "Sr2": {"Vzz_1e21_V_per_m2": 0.49, "asymmetry": 0.0, "isotope": "87Sr", "quadrupole_coupling_size_MHz": 3.58, "highest_NQR_line_MHz": 0.596}, "Mg": {"Vzz_1e21_V_per_m2": -0.9, "asymmetry": 0.0, "isotope": "25Mg", "quadrupole_coupling_size_MHz": 4.31, "highest_NQR_line_MHz": 1.29}, "Al1": {"Vzz_1e21_V_per_m2": 0.93, "asymmetry": 0.0, "Vzz_axis": "along c", "isotope": "27Al", "quadrupole_coupling_size_MHz": 3.29, "highest_NQR_line_MHz": 0.988}, "Al2": {"Vzz_1e21_V_per_m2": 0.78, "asymmetry": 0.47, "Vzz_axis": "at 42° to its shortest bond (to Al)", "isotope": "27Al", "quadrupole_coupling_size_MHz": 2.77, "highest_NQR_line_MHz": 0.8}}}, "structure": {"cell": {"a": 5.87, "c": 27.824}, "sites": [["Sr", "3a", 0, 0, 0], ["Sr", "6c", 0, 0, 0.1418], ["Mg", "6c", 0, 0, 0.3346], ["Al", "3b", 0, 0, 0.5], ["Al", "18h", 0.1643, 0.8357, 0.2491]], "relaxed_in": "r²SCAN", "starting_structure": "a calculated one from the Alexandria database"}, "ground_state": {"method": "r²SCAN", "program": "dft", "energy_above_hull_meV_per_atom": 13, "magnetic_order": "none"}, "notes_on_the_results": {"notes": ["At Al1, a coarser mesh of k-points changes the gradient by 6%.", "By Löwdin's projections, Al1's p orbital along the axis of Vzz holds 0.62 electrons, and the two across it 0.76 each on average; Al2's p orbital along the axis of Vzz holds 0.69 electrons, and the two across it 0.86 each on average. These counts move charge from anions to cations, so they compare only between sites with like neighbours, and to about 0.03 electron. In our tests an imbalance of under 0.2 electron followed the gradient poorly.", "At Sr1, Sr2 and Mg, a coarser mesh of k-points may change the gradient by up to a quarter, or by 0.04 × 10²¹ V/m² where it is small."]}, "run_times": {"this_property": ["r²SCAN single point with electric field gradients (12 atoms, 864 k-points): 7 s on 16 vCPUs (AMD EPYC).", "r²SCAN single point with electric field gradients (12 atoms, 392 k-points): 13 s on 4 vCPUs (AMD EPYC).", "r²SCAN single point (12 atoms, 392 k-points): 17 s on 4 vCPUs (AMD EPYC).", "Together these used 3.9 vCPU-minutes."]}}